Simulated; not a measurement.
{"property": "capture of carriers at a defect's level", "host": "β-Ga₂O₃", "formula": "Ga2O3", "space_group": "C2/m", "defect": "Li on a site of Ga next to N on a site of O", "symbol": "Li_Ga–N_O", "level": "(+1/0)", "lies_on": "site 1 of O's 3 kinds (3 Ga at a mean 1.91 Å in the crystal) and site 2 of Ga's 2 kinds (6 O at a mean 2.00 Å in the crystal)", "method": "Every value is calculated by DFT, and not measured, in our plane-wave PAW DFT code. Each is under its method's name: the screened hybrid HSE06; DD-r²SCAN, which is r²SCAN with a share of 1/ε∞ = 0.265 of unscreened exact exchange; the middle-range hybrid HISS; or plain r²SCAN, whose gap is too narrow. The cell has 170 sites, on r²SCAN's lattice, with one mean-value k-point and smooth cutoffs centred on 510 eV (HSE06 and HISS) and 540 eV (DD-r²SCAN and r²SCAN). Each charge's start came from a search of many sites, shapes and spins in r²SCAN and HSE06, on an earlier build. HSE06 relaxed those starts. To find two states that a downhill path joins, one charge's structure is then given the other charge and relaxed. Each method relaxed both states at those spins, and followed each along the line through the minima, with closed shells kept unpolarised. Lower electronic states were searched for at both minima's structures, and not at the other points. The points take a looser SCF tolerance than the default, which moved a test's energy by under 0.2 meV. Where the carrier leaves its orbital on the defect, the difference of the two curves is extended as a straight line. Levels have Kumagai and Oba's correction (Phys. Rev. B 89, 195205), and count from that method's own band edges. The ions beyond the cell are added, as a second vibration that a point charge displaces, to the relaxation energies, Huang–Rhys factors, light, barriers and cross-sections. Cross-sections follow Alkauskas, Yan and Van de Walle (Phys. Rev. B 90, 075202), on each method's anharmonic curves. All take HSE06's electron–phonon coupling with the bands within 26 meV of the edge, uncorrected for the cell's charge, and a point charge's Sommerfeld factor at HSE06's harmonic mean mass. That analysis is by our own code. There is no spin–orbit coupling, dispersion term, vibrational entropy or narrowing of the gap by vibrations.", "lab_check": {"result": "This kind missed most of the marks that were set before it was compared with measurements. Only its levels passed. The figures are HSE06's, mostly for Si, Ge and GaN, and no gate oxide or silicon nitride was checked.", "levels": "Passed in HSE06 and DD-r²SCAN, and missed in the other two. 55 of 57 were found, and missed by 0.13 eV on average (10% of the gap), and by up to 0.67. DD-r²SCAN's missed by 0.13, HISS's by 0.18 and r²SCAN's by 0.28. Differences within a host missed by 0.14 eV, which is 90% of their mean size, though those over 0.2 eV had the right sign in 93% of pairs. The only three in oxides (Ga₂O₃ and ZnO) were all about 0.4 eV too shallow (34 to 71% of their depth). HSE06's gaps of GaN and AlN are 8% too narrow, and the other hybrids' 5 to 16% too wide. Oxides' gaps may be further off.", "relaxation_energies": "Missed. 20 were too large by 0.17 eV on average (53% of the measured mean), as an offset and not a factor, and the other hybrids' were larger still. In GaN about 0.07 eV of that comes from how the measured ones are defined. Changes within a host were good to 28%, and those over 0.1 eV had the right sign in 96% of pairs. Ten phonon energies were 37% too low, largely as they leave out the ions beyond the cell.", "light": "Missed. All 16 energies were too low, by 0.45 eV on average (17%; DD-r²SCAN's missed by 12% and HISS's by 11%) and by up to 1.3 in ZnO, though changes over 0.2 eV within a host all had the right sign. Ten widths in GaN were within 11% on average, but their order was unreliable.", "cross_sections": "Missed badly. 30 of 44 got a value. The 16 that release under three times their relaxation energy were off by a median factor of 10, and by up to 10⁵. The other 14 were off by a median factor of about 6,000, and by up to 10¹⁰ or more, nearly all too low, as were all 7 at attractive centres.", "barriers": "Missed. The cross-sections' own had a value for only 11, which missed by 0.02 eV on average, or as much as their size. Of the 16 classical barriers on the curves, 8 were under 0.1 eV, and the rest were 0.12 to 2.3 eV. So a high barrier or a small cross-section here doesn't show that the real capture is slow."}, "known_error": "A random sample, of 69 levels of 25 defects, was repeated in HSE06 in a cell about twice as large, at one k-point. In gaps over 2 eV the levels moved by 0.3% of the gap on average, the relaxation energies by 1.5% of their mean and the barriers by 5% of theirs. In narrower gaps those were 1.3%, 7% and 27%, the last mostly in a few cases. Cross-sections typically moved under twofold, but at worst by over 10⁵ (in Ge). By the later, fuller set of those repeats, about one in nine distances between the minima, and one in seven Huang–Rhys factors, moved by 10% or more. Searching 26 crossings in all coordinates changed their barriers by about 20% of their mean, and lowered 5 by over 0.1 eV. In a small cell, VASP's HSE06 repeated 172 sums of the two relaxation energies to 0.3% of their mean in the wider gaps, and to 0.5% in the narrower. In one more it ended in another electronic state, and was 55% higher. A barrier that rests on an extended curve is rough. Searching 61 defects again, with three times the random moves, found a lower state at 7 of their 183 stable charges (4%).", "definitions": "Q is the mass-weighted distance along the straight line from the higher charge's minimum (x = 0) to the lower's (x = 1). A charge's relaxation energy is its energy at the other's structure above its own minimum. Its phonon energy is from the cell's curvature along Q about that minimum, and its Huang–Rhys factor counts the phonons in its relaxation. A barrier on the curves is the least classical energy at which the two states meet, with the carrier at its band's edge. Tunnelling or a crossing off the line can make a real activation energy far lower, and a repulsive centre's field adds to it. Marcus's is (released − λ)²/4λ, for the mean relaxation energy λ, where the two are within twofold. A capture is inverted if it releases more than the final charge's relaxation energy. Light's energies are vertical ones, between the level and that band's edge. They're given where they lie in the gap and both charges keep the carrier on the defect, and don't show that it glows. A width is at half height, for a Gaussian. It takes one vibration along the line for all those in the cell, and so is narrower than they would give wherever soft and stiff ones both take part. A cross-section is for direct capture by many phonons alone, into one final structure, and is the coefficient over √(3kT/m), with the density-of-states mass. It leaves out capture through excited or hydrogen-like states, other vibrations, Auger capture and light, so a real one can be far larger. The carrier is taken to be in its band, though many oxides trap holes by themselves. A host's atom between the sites, with an empty site beside it, has sometimes just swung aside by about 1 Å, with its bonds whole. A small v is a vacancy.", "notes_with_values_in_HSE06_unless_they_name_another_method": ["In this host HSE06 traps a hole with no defect, about 0.24 eV from its band's edge. So a defect binds one only by as much as its level is deeper than that.", "Some of these results are doubtful; see the notes after them."], "band_gap_eV": {"HSE06": 4.21, "DD-r²SCAN": 5.54, "HISS": 5.39, "r²SCAN": 3.02}, "level_above_valence_band_eV": {"HSE06": 1.41, "DD-r²SCAN": 2.18, "HISS": 2.06, "r²SCAN": 0.55}, "distance_between_the_minima_u½Å": {"HSE06": 3.68, "DD-r²SCAN": 3.84, "HISS": 3.86, "r²SCAN": 3.46}, "longest_move_of_an_atom_Å": {"HSE06": 0.25, "DD-r²SCAN": 0.3, "HISS": 0.3, "r²SCAN": 0.23}, "part_of_each_relaxation_energy_from_ions_beyond_the_cell_eV": 0.3, "states": [{"charge": 1, "net_spin_μB": 2, "structure_in_HSE06": "One Li lies on a 6-fold site of Ga, with 5 O at 1.93 to 2.25 Å. One N lies between the sites, with 1 O at 1.24 Å and 1 Ga at 2.11 Å. A 3-fold site of O is empty, 2.19 Å from the Li and 1.06 Å from the N. Those two atoms are 3.11 Å apart. Of the host's other atoms, these have drawn apart: Ga–O from 1.94 to 2.96 Å.", "relaxation_is_a_rough_one_from_an_extended_curve_in": "r²SCAN", "relaxation_energy_eV": {"HSE06": 1.4, "DD-r²SCAN": 1.69, "HISS": 1.79, "r²SCAN": 1.23}, "phonon_energy_meV": {"HSE06": 27, "DD-r²SCAN": 28, "HISS": 28, "r²SCAN": 26}, "Huang_Rhys_factor": {"HSE06": 44.0, "DD-r²SCAN": 54.0, "HISS": 57.0, "r²SCAN": 39.0}}, {"charge": 0, "net_spin_μB": 1, "structure_in_HSE06": "One Li lies on a 6-fold site of Ga, with 5 O at 1.94 to 2.22 Å. One N lies 0.88 Å from a 3-fold site of O, with 1 O at 1.35 Å and 2 Ga at 1.94 to 2.11 Å. Those two atoms are 2.98 Å apart. Of the host's other atoms, these have drawn apart: Ga–O from 1.94 to 3.07 Å.", "relaxation_energy_eV": {"HSE06": 1.86, "DD-r²SCAN": 1.99, "HISS": 2.03, "r²SCAN": 1.68}, "phonon_energy_meV": {"HSE06": 35, "DD-r²SCAN": 35, "HISS": 36, "r²SCAN": 34}, "Huang_Rhys_factor": {"HSE06": 48.0, "DD-r²SCAN": 52.0, "HISS": 52.0, "r²SCAN": 44.0}}], "electron_capture": {"reaction": "Li_Ga–N_O(+1) + e⁻ → Li_Ga–N_O(0)", "centre": "attractive", "energy_released_eV": {"HSE06": 2.79, "DD-r²SCAN": 3.36, "HISS": 3.33, "r²SCAN": 2.47}, "barrier_rests_on_an_extended_curve_in": "DD-r²SCAN", "barrier_on_the_curves_eV": {"r²SCAN": 0.09}, "Marcus's_barrier_eV": {"HSE06": 0.21, "DD-r²SCAN": 0.31, "HISS": 0.26, "r²SCAN": 0.18}, "emitted_light_eV": {"HSE06": 0.94, "DD-r²SCAN": 1.36, "HISS": 1.3, "r²SCAN": 0.79}, "its_width_at_0_K_eV": {"HSE06": 0.61, "DD-r²SCAN": 0.62, "HISS": 0.63, "r²SCAN": 0.6}, "absorbed_light_that_frees_the_carrier_eV": {"HSE06": 4.19, "DD-r²SCAN": 5.05, "HISS": 5.12}, "doubts_on_the_cross_section": "An attractive centre often captures much faster through its hydrogen-like states.", "direct_multiphonon_cross_section_at_300_K_cm²": {"HSE06": 6e-18, "DD-r²SCAN": 2.7e-19, "HISS": 4.9e-19, "r²SCAN": 1.2e-17}, "its_range_among_the_hybrids_in_decades": 1.3, "in_HSE06": {"coupling_eV_per_u½Å": 0.0061, "coupling_taken_at": "Li_Ga–N_O(+1)", "Sommerfeld_factor_at_300_K": 7.7, "coefficient_at_300_K_cm³_per_s": 1.4e-10, "cross_section_cm²": {"150 K": 2.7e-18, "450 K": 1e-17}, "its_activation_energy_near_300_K_eV": 0.04}}, "hole_capture": {"reaction": "Li_Ga–N_O(0) + h⁺ → Li_Ga–N_O(+1)", "centre": "neutral", "energy_released_eV": {"HSE06": 1.41, "DD-r²SCAN": 2.18, "HISS": 2.06, "r²SCAN": 0.55}, "barrier_rests_on_an_extended_curve_in": "HSE06, DD-r²SCAN, HISS and r²SCAN", "barrier_on_the_curves_eV": {"HSE06": 0.0, "DD-r²SCAN": 0.06, "HISS": 0.02}, "Marcus's_barrier_eV": {"HSE06": 0.01, "DD-r²SCAN": 0.02, "HISS": 0.0, "r²SCAN": 0.14}, "emitted_light_eV": {"DD-r²SCAN": 0.49, "HISS": 0.27}, "absorbed_light_that_frees_the_carrier_eV": {"HSE06": 3.27, "DD-r²SCAN": 4.18, "HISS": 4.09, "r²SCAN": 2.23}, "direct_multiphonon_cross_section_at_300_K_cm²": {"HSE06": 1.4e-15, "DD-r²SCAN": 4.1e-16, "HISS": 1.2e-15, "r²SCAN": 2.5e-17}, "its_range_among_the_hybrids_in_decades": 0.5, "in_HSE06": {"coupling_eV_per_u½Å": 0.0054, "coupling_taken_at": "Li_Ga–N_O(+1)", "Sommerfeld_factor_at_300_K": 1.0, "coefficient_at_300_K_cm³_per_s": 8.3e-09, "cross_section_cm²": {"150 K": 2.2e-15, "450 K": 9.9e-16}, "its_activation_energy_near_300_K_eV": -0.02}}, "agreement_between_methods": {"the_level_lies": {"in the gap's lower half": "HSE06, DD-r²SCAN, HISS and r²SCAN"}, "the_lower_barrier_on_the_curves_is": {"the hole's": "HSE06, DD-r²SCAN and HISS", "neither, within 0.05 eV or both too high": "r²SCAN"}, "the_electron's_capture_is": {"inverted": "HSE06, DD-r²SCAN, HISS and r²SCAN"}, "the_hole's_capture_is": {"inverted": "HSE06, DD-r²SCAN and HISS", "not inverted": "r²SCAN"}, "range_of_λ_among_the_hybrids_as_percent_of_its_mean": 16}, "atoms_in_HSE06": {"orbital_that_takes_the_carrier": "By Löwdin's projections at x = 0.5 and one k-point, which can make like atoms differ, it has 48% on N1 (mostly p), 18% on O1 (mostly p) and 5% on Ga1 (mostly p), and 1% on the half of the atoms that is furthest from the defect.", "bonds_and_near_distances_that_change_most_Å_from_+1_to_0": ["Ga2–N1 2.567 → 2.110", "Ga1–N1 2.108 → 1.942", "Ga3–O1 2.122 → 1.958", "Ga4–O1 2.445 → 2.325", "Ga2–O7 1.914 → 2.032", "O1–N1 1.243 → 1.348"], "columns": "atom | place at x = 0, in Å from the defect's middle | move to x = 1, in Å | moments at x = 0 and 1, in μB | Bader charges likewise", "nearest_atoms": ["Li1 | -0.52 1.32 1.04 | 0.01 -0.02 0.01 | 0.01 0.01 | 0.90 0.90", "N1 | 0.64 -0.92 -0.77 | -0.20 -0.05 0.15 | 1.13 0.63 | -0.08 -0.49", "O1 | 1.72 -1.49 -1.03 | -0.05 0.09 0.04 | 0.51 0.24 | -0.70 -0.83", "O2 | -2.37 1.10 0.51 | 0.01 0.00 0.00 | 0.00 0.00 | -1.35 -1.35", "O3 | -0.61 2.78 2.36 | 0.00 0.00 0.00 | 0.00 0.00 | -1.36 -1.36", "O4 | 0.04 2.72 -0.29 | -0.02 0.00 0.00 | 0.00 0.00 | -1.36 -1.36", "O5 | 1.47 1.07 1.64 | 0.01 0.02 0.01 | 0.01 0.01 | -1.36 -1.36", "Ga1 | -0.65 -0.40 -2.36 | 0.07 -0.01 0.18 | 0.07 0.02 | 1.95 1.91", "Ga2 | -0.58 -2.07 1.17 | 0.14 0.10 -0.16 | 0.03 0.01 | 2.02 2.02", "O6 | -0.64 -0.54 2.31 | 0.03 0.01 0.00 | 0.01 0.00 | -1.34 -1.35", "Ga3 | 2.87 -1.89 0.71 | -0.08 0.02 -0.16 | 0.03 0.01 | 1.96 1.96", "Ga4 | 2.73 -0.21 -2.85 | -0.09 -0.03 0.10 | 0.02 0.00 | 2.03 2.03", "O7 | -0.67 -3.52 2.42 | 0.03 0.04 -0.07 | 0.00 0.00 | -1.35 -1.35"]}, "curves_in_HSE06": {"columns": "x | Q in u½Å | the cell's energy in eV above its own minimum, of Li_Ga–N_O(+1) | of Li_Ga–N_O(0). Brackets mark a point that the curve leaves out, as one charge's electrons are changing their state there or before it, and a dash one that wasn't obtained.", "points": ["-1.59 | -5.85 | 2.572 | –", "-1.13 | -4.16 | 1.377 | –", "-0.72 | -2.65 | 0.585 | (3.763)", "-0.34 | -1.24 | 0.133 | 2.598", "0.00 | 0.00 | 0.000 | 1.560", "0.25 | 0.92 | 0.076 | 0.927", "0.50 | 1.84 | 0.308 | 0.436", "0.75 | 2.76 | 0.688 | 0.116", "1.00 | 3.68 | (1.100) | 0.000", "1.28 | 4.71 | (1.342) | 0.167", "1.52 | 5.60 | – | 0.629", "1.76 | 6.46 | – | 1.435", "1.98 | 7.30 | – | 2.645"]}, "repeats": {"HSE06_in_80_sites_at_one_k_point": {"level_above_valence_band_eV": 1.47, "distance_u½Å": 3.43, "relaxation_energies_eV": [1.44, 1.84], "barriers_eV": {"electron": 0.11, "hole": 0.0}}}, "host_crystal": {"primitive_cell_Å": ["0.0000 3.0398 0.0000", "-1.3888 0.0000 5.6410", "6.1283 -1.5199 0.0022"], "supercell_matrix": [[-2, -2, -1], [-4, 1, 0], [1, -1, -2]], "nearest_image_Å": 12.6, "means_over_directions_in_r²SCAN": {"optical_permittivity": 3.78, "static_permittivity": 11.0, "mean_longitudinal_optical_phonon_meV": 80}, "masses_of_one_band_and_valley_in_HSE06": {"electron": {"density_of_states": 0.27, "harmonic_mean": 0.27}, "hole": {"density_of_states": 3.7, "harmonic_mean": 3.6}}}, "notes_on_the_results": {"notes_with_values_in_HSE06_unless_they_name_another_method": ["This Li_Ga–N_O(+1) lies 0.86 eV above the lowest that was found at that charge, which lies on site 1 of Ga's 2 kinds (4 O at a mean 1.84 Å in the crystal) and site 1 of O's 3 kinds (3 Ga at a mean 1.91 Å in the crystal). The level between the two charges' lowest states, which needs a change of site, is at 2.28 eV from the valence band's edge.", "In Li_Ga–N_O(+1), N has left its site.", "In HSE06 and r²SCAN the carrier changes its orbital on the defect between the minima. The curves keep to one orbital, so barriers beyond that change are less sure."]}, "run_times": ["HSE06 relaxation and search for lower electronic states in our DFT code, 4 runs (170 atoms): 23 to 42 s each on one H100.", "HSE06 in our DFT code: both charges' relaxations, the points of both curves, and the searches for lower electronic states, 2 runs (80 to 170 atoms): 111 to 222 s each on one H100.", "HSE06 relaxation of the perfect supercell, and band edges in the primitive cell, in our DFT code, 2 runs (80 to 170 atoms): 13 to 19 s each on one H200.", "HSE06 electron–phonon couplings with the band edges in our DFT code (170 atoms): 212 s on one H100.", "DD-r²SCAN in our DFT code: both charges' relaxations, the points of both curves, and the searches for lower electronic states (170 atoms): 340 s on one H100.", "DD-r²SCAN relaxation of the perfect supercell, and band edges in the primitive cell, in our DFT code (170 atoms): 17 s on one H200.", "HISS in our DFT code: both charges' relaxations, the points of both curves, and the searches for lower electronic states (170 atoms): 411 s on one H100.", "HISS relaxation of the perfect supercell, and band edges in the primitive cell, in our DFT code (170 atoms): 51 s on one H200.", "r²SCAN in our DFT code: both charges' relaxations, the points of both curves, and the searches for lower electronic states (170 atoms): 1,486 s on 32 vCPUs (AMD EPYC 9755).", "r²SCAN relaxation of the perfect supercell, and band edges in the primitive cell, in our DFT code (170 atoms): 20 s on 32 vCPUs (AMD EPYC)."]}